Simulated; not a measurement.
{"formula": "RbPdI2Br6", "space_group": "P1", "property": "Bader charges", "method": {"name": "r²SCAN+rVV10, with Bader's analysis of the density", "program": "our DFT code", "known_error": "In our tests on over 100 crystals, our DFT code's and VASP's mean charges of an element differed by 0.01 e in the median, and by about 0.3 e at most, in perchlorates, where our DFT code's match a calculation with all the electrons."}, "notes": ["Sites are numbered by element in the order of the structure's list, and are given only where an element's atoms differ by 0.05 e or more.", "A Bader charge is not an oxidation state: in a salt it's usually smaller, and in an alloy it also counts how the atoms share the space.", "Our own script averages the atoms' charges, and gives any maximum of the density on a bond between two like atoms of a non-metal or metalloid to those atoms.", "The values leave out spin–orbit coupling.", "The remaining notes are on the crystal's structure and ground state.", "Without a U, the gap in r²SCAN+rVV10 of a compound with moments on an open d shell can be several times too narrow.", "r²SCAN+rVV10 can choose the wrong magnetic order, or give one to a crystal that really has none."], "caution": "The crystal's structure or ground state is in some doubt; see the notes after the results.", "values": {"mean_charges_e": {"Rb": 0.87, "Pd": 0.65, "I": 0.21, "Br": -0.32}, "charges_of_unlike_sites_e": {"Br1": -0.27, "Br2": -0.41, "Br3": -0.37, "Br4": -0.34, "Br5": -0.3, "Br6": -0.26}, "mean_basin_volumes_Å3": {"Rb": 29.9, "Pd": 15.5, "I": 44.0, "Br": 34.9}}, "structure": {"cell": {"a": 7.144, "b": 8.412, "c": 8.588, "alpha": 91.64, "beta": 112.58, "gamma": 125.72}, "sites": [["Rb", "1a", 0, 0, 0], ["Pd", "1a", 0.0941, 0.6131, 0.6901], ["I", "1a", 0.7469, 0.8568, 0.3278], ["I", "1a", 0.7768, 0.4379, 0.0737], ["Br", "1a", 0.117, 0.9192, 0.6452], ["Br", "1a", 0.1241, 0.3463, 0.7667], ["Br", "1a", 0.4289, 0.7438, 0.5977], ["Br", "1a", 0.4362, 0.8688, 0.0327], ["Br", "1a", 0.7085, 0.3466, 0.3551], ["Br", "1a", 0.7153, 0.4766, 0.7464]], "relaxed_in": "r²SCAN+rVV10", "starting_structure": "a calculated one from the Alexandria database"}, "ground_state": {"method": "r²SCAN+rVV10", "program": "our DFT code", "energy_above_hull_meV_per_atom": 103, "magnetic_order": "antiferromagnetic", "kind_of_order_is_decided_in_this_method": false}, "notes_on_the_results": {"notes": ["The basins leave out 6% of the cell, where the density is under 0.001 electrons per bohr³.", "The remaining notes are on the crystal's structure and ground state.", "The crystal's relaxation moved far from the starting structure."]}, "run_times": {"this_property": ["Our DFT code, r²SCAN+rVV10 single point with Bader charges (20 atoms, 72 k-points, spin-polarised): 4.8 min on 16 vCPUs (Intel Xeon)."]}}